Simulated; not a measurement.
{"formula": "Zn2TeSe", "space_group": "I-42d", "property": "point defect", "of": {"defect": "interstitial Te"}, "method": {"name": "r²SCAN+rVV10 supercell at one k-point, searched from several starting structures in PBEsol, corrected for its size, and set against HSE06's band edges", "program": "VASP 6.6.1, with our DFT code for the band edges and the permittivity, and pydefect 0.10.1 for the correction", "known_error": "This sort of defect wasn't checked systematically, but donors' levels deeper than 0.1 eV were 0.4 eV from measured ones on average, and anion vacancies' 0.6 eV; formation energies were 0.5 eV off for Schottky and Frenkel pairs, nearly all in halides, and a like calculation of neutral oxygen vacancies was 0.8 eV off."}, "notes": ["Charges from +2 to −2 were calculated, in a supercell of 48 atoms whose images lie 11.0 Å apart. There, at one mean-value k-point, away from Γ, VASP relaxed 23 defect structures with PBEsol, and then, with r²SCAN+rVV10, the best at each charge that the defect held. A relaxation stops, often at its first step in the second functional, once it is predicted to gain under 4 meV more in the first or 8 meV in the second, and that gain is counted. One that runs out of steps may have up to 50 meV left. The size correction (after Kumagai and Oba) uses a static permittivity of 10.0.", "Each charge's spin was chosen at a k-point that splits degenerate levels, and in PBEsol unless another came close there, so a higher one may be the true one. Only its likeliest places were calculated, so a lower one may have been missed. Only the nearest neighbours are listed, so longer bonds may be left out.", "The remaining notes are on the crystal's structure and ground state.", "The gap in r²SCAN+rVV10 is typically 20 to 30% too narrow, by our tests.", "With spin–orbit coupling a gap in r²SCAN+rVV10 is usually too narrow, so it needn't be nearer the real one than the gap without."], "caution": "Some of these results are doubtful; see the notes after them.", "structure": {"cell": {"a": 5.861, "c": 11.712}, "sites": [["Zn", "8d", 0.274, 0.25, 0.125], ["Te", "4a", 0, 0, 0], ["Se", "4b", 0, 0, 0.5]], "relaxed_in": "r²SCAN+rVV10", "starting_structure": "a calculated one from the Alexandria database"}, "values": {"stable_charges": null, "transition_levels": null, "formation_energy_with_fermi_level_at_valence_band_top_eV": null, "formation_energy_with_fermi_level_in_mid_gap_eV": null}, "ground_state": {"method": "r²SCAN+rVV10", "program": "our DFT code", "energy_above_hull_meV_per_atom": 14, "magnetic_order": "none"}, "notes_on_the_results": {"notes": ["The band edges are HSE06's, by our DFT code, 2.3 eV apart. Aligned by the mean electrostatic potential, HSE06's valence-band top lies 0.28 eV below r²SCAN+rVV10's, and its conduction-band bottom 0.24 eV above r²SCAN+rVV10's, whose gap is 1.77 eV with the supercell's settings. These values leave out spin–orbit coupling, which narrows the ground state's gap by 0.19 eV. Unless it is said below, a deep level stays put while those edges move, so its depth changes by that edge's shift.", "The defect's levels aren't settled, since at a charge of −2 the whole cell rearranged. Started from the same rearrangement, the perfect supercell gains nothing that matters in PBEsol, so the rearrangement is the defect's own, and reaches too far for this cell.", "The study goes on without counting those runs of the defect, so none of the numbers below is settled. As the Fermi level rises through the gap, the defect's charge goes from +2 to +1, then 0. (+2/+1) lies 0.28 eV above the valence-band top and 2.00 eV below the conduction-band bottom. (+1/0) lies 0.41 eV above the valence-band top and 1.87 eV below the conduction-band bottom.", "At a charge of 0, it has 1 Se at 2.49 Å and 2 Zn at 2.53 to 2.59 Å, and one Se atom has moved 1.4 Å away from it. At a charge of +1, with one unpaired electron and 42% of the atoms' spin on one Te, it has 1 Se at 2.45 Å and 2 Zn at 2.59 to 2.66 Å, and one Se atom has moved 1.4 Å away from it. At a charge of +2, it has 1 Zn at 2.55 Å and 2 Te at 2.73 Å, and one Zn atom has moved 1.3 Å away from it.", "Formation energy, not settled: 2.84 eV with the Fermi level in mid-gap (2.15 eV at the valence-band top and 2.84 eV at the conduction-band bottom), under the conditions of growth that favour the defect most, with a chemical potential, counted from the element at 0 K, of 0.00 eV for Te, in equilibrium with elemental Te. Under the conditions that favour it least, it costs 1.07 eV more. These energies put the crystal 14 meV per atom above its competing phases of other formulas, which is within the functional's error, so it is taken as level with them, which narrows the chemical potentials' range or fixes them.", "At a charge of +1 the defect can capture an electron from the conduction-band bottom, which frees 1.87 eV. Its luminescence isn't settled, since its levels aren't, so these numbers are only for information. The atoms then move, by 3.5 amu^½ Å in mass-weighted distance, and give 0.24 eV to phonons, so the emission peaks at 1.63 eV. Of that relaxation, 0.07 eV is the correction for the cell's size, mostly for the ions' polarisation beyond it. The motion and its forces are only those within the cell. By the forces that set off that motion, the phonons' mean energy is 19 meV, and so the Huang–Rhys factor is 13. That makes the band 0.16 eV wide at half its height in the cold, and 0.27 eV at 300 K. The two states' parabolas cross 2.7 eV up, which is the classical barrier to capture without light. Any error in HSE06's gap passes into these energies.", "At a charge of −2 at least one starting structure didn't settle, or rearranged the whole cell, and is left out. That near the valence-band top, and at so high a charge, (+2/+1) may not lie in the gap at all, given the error of the correction for the cell's size.", "These further numbers aren't settled. Another state at a charge of −2 isn't counted, since the whole cell rearranged. If it is counted, then by r²SCAN+rVV10's own states, at +2, +1, 0, −1 and −2, the uncounted state at a charge of −2 misses being stable by 0.17 eV.", "The remaining notes are on the crystal's structure and ground state.", "An estimate puts this formula's other structure higher. It rests on a stored DFT result in our DFT code's r²SCAN, shifted by a fit to the scale of our DFT code's r²SCAN+rVV10. Only the shift depends on a structure that a learned potential relaxed."]}, "run_times": {"this_property": ["Our DFT code, r²SCAN single point, 2 runs (8 atoms): 8 s (75 k-points) and 12 s (200 k-points) on 4 vCPUs (AMD EPYC).", "Our DFT code, r²SCAN single point with band energies, 3 runs (8 atoms): from 9 s (75 k-points, bands at 13 k-points) to 35 s (75 k-points, bands at 49 k-points) on 4 vCPUs, summing to 61 s.", "Our DFT code, HSE06 single point with band energies (8 atoms, 75 k-points, bands at 1 k-point): 37 s on 16 vCPUs (AMD EPYC).", "Our DFT code, r²SCAN DFPT Γ-point phonons, permittivity and Born charges with their ground state (8 atoms, 75 k-points, 7×7×7 k-mesh for the density and further k-points of its own for the field's response): 44 s on 16 vCPUs (AMD EPYC).", "pydefect, finite-size charge corrections, 21 runs: 2 to 3 s each on 4 vCPUs, summing to 45 s.", "Its runs, timed or not, include those on the perfect crystal, and any on an element, but not those behind its hull of competing phases."]}}